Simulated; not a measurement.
{"formula": "ScVPt2Sn2", "space_group": "Pmn2_1", "property": "band gap", "method": {"name": "HSE06, without phonons or spin–orbit coupling, but for the values that name the coupling", "program": "dft", "known_error": "In our tests on 44 magnetic insulators of 3d metals, HSE06 missed the measured gap, mostly an edge of absorption, by 0.7 eV on average, and was usually too wide."}, "notes": ["Whether the gap is direct is judged in the zone of the magnetic cell, which is twice as large as the crystal's primitive cell and folds its bands.", "HSE06 can open a false gap in a magnetic chalcogenide, pnictide or intermetallic compound of V, Cr, Fe, Co or Ni that is really a metal, or make a real gap far too wide: in one of our tests three times the measured one.", "That is with the moments along c, and is only an estimate, since a magnet's band edges may be other states in the two methods.", "The remaining notes are on the crystal's structure and ground state.", "r²SCAN can choose the wrong magnetic order, or give one to a crystal that really has none."], "caution": "The crystal's structure or ground state is in some doubt; see the notes after the results.", "values": {"band_gap_eV": 0.19, "gap_type": "indirect", "least_direct_gap_eV": 0.31, "band_gap_with_spin_orbit_eV": 0.15}, "structure": {"cell": {"a": 4.424, "b": 8.802, "c": 6.247}, "sites": [["Sc", "2a", 0, 0.1239, 0], ["V", "2a", 0, 0.625, 0.0097], ["Pt", "2a", 0, 0.3842, 0.2646], ["Pt", "2a", 0, 0.8624, 0.2436], ["Sn", "2a", 0, 0.1262, 0.4949], ["Sn", "2a", 0, 0.624, 0.5198]], "relaxed_in": "r²SCAN", "starting_structure": "a calculated one from the Open Quantum Materials Database"}, "ground_state": {"method": "r²SCAN", "program": "dft", "energy_above_hull_meV_per_atom": 0, "band_gap_eV": 0.36, "band_gap_with_spin_orbit_eV": 0.33, "magnetic_order": "antiferromagnetic"}, "notes_on_the_results": {"notes": ["The gap with spin–orbit coupling is HSE06's, less the 0.04 eV that the coupling takes from the gap in r²SCAN on this structure.", "The coupling changes the ground state's gap, and its direct gaps on average, by so little that the bands are taken not to be inverted by it.", "The remaining notes are on the crystal's structure and ground state.", "In its magnetic order, a distortion shifts atoms by up to 0.01 Å, which is averaged out in the structure that is given.", "The ground state's band edges weren't searched for again with spin–orbit coupling, so its gap with that may be too wide."]}, "run_times": {"this_property": ["HSE06 single point with band energies (24 atoms, 20 k-points, bands at 8 k-points, spin-polarised): 3.1 min on 32 vCPUs (AMD EPYC).", "HSE06 single point (24 atoms, 20 k-points, spin-polarised): 39 min on 16 vCPUs (AMD EPYC).", "Together these used 12 vCPU-hours."]}}